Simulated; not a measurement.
{"formula": "Rh4GaSi3", "space_group": "R3", "property": "optical response and colour of a metal", "method": {"name": "r²SCAN", "program": "dft", "known_error": "In our tests on 21 metals, its reflectance near 633 nm missed the measured one by 4 percentage points in the median, but by 19 to 28 in copper, TiN and AuAl₂, and in an earlier test by 38 in VN."}, "notes": ["The spectrum is that of independent particles, without local fields or spin–orbit coupling. The free electrons' damping isn't calculated, but taken as 0.1 eV. The transitions between bands are smeared by 0.1 eV, and their lifetimes, which would smooth peaks and dips, are left out.", "A reflectance is a flat surface's at normal incidence, and the colour is that of its mirror reflection in daylight. They and ε are means over polarisations. The film is free-standing and has that mean ε, and the sunlight is AM1.5G. The sphere is far smaller than the wavelength, and a value for a range is a mean over photon energy. The dip is the lowest clear local minimum from 390 to 750 nm, and its place is only rough.", "The lowest plasmon is taken as the first energy at which ε₁ rises through zero with an ε₂ under 2, or under 5 if that zero is sharp. The strongest peak of energy loss can lie far higher. Over 8 eV ε₁ often grazes zero, so the plasmon can be many eV wide, and another zero could have counted. Its energy hasn't been tested against measurement."], "structure": {"cell": {"a": 6.651, "c": 8.276}, "sites": [["Rh", "3a", 0, 0, 0], ["Rh", "9b", 0.0158, 0.7556, 0.4687], ["Ga", "3a", 0, 0, 0.6952], ["Si", "9b", 0.1049, 0.3916, 0.9063]], "relaxed_in": "r²SCAN", "starting_structure": "a calculated one, made by putting other elements into a structure from the Materials Project or the Crystallography Open Database and relaxing it with the learned potential PET-OMat"}, "values": {"unscreened_plasma_energy_of_free_electrons_eV": 3.02, "polarisation_of_plasmon_and_onset": "none, as they are those of the mean ε", "lowest_plasmon_eV": 21.35, "interband_onset_eV": null, "reflectance_percent": {"450 nm": 51, "550 nm": 44, "633 nm": 40, "650 nm": 40}, "permittivity_at_633_nm": {"ε1": 12, "ε2": 11}, "dip_in_reflectance": {"wavelength_nm": 650, "reflectance_percent": 40}, "interband_ε2": {"0.5 eV": 20, "0.75 eV": 20, "1 eV": 26, "1.25 eV": 15, "1.5 eV": 13, "2 eV": 11, "3 eV": 17, "5 eV": 11}, "colour_CIELAB": {"L*": 72, "a*": -2, "b*": -6, "C*": 7}, "sunlight_absorbed_by_an_opaque_piece_percent": 54, "daylight_through_a_10_nm_film_percent": 28, "width_of_hyperbolic_range_eV": 0.0, "absorption_of_a_small_sphere_in_water_um2_per_um3": {"400 to 700 nm": 9.2, "700 to 1350 nm": 5.9}, "mean_interband_ε2_from_800_to_2500_nm": 19}, "ground_state": {"method": "r²SCAN", "program": "dft", "energy_above_hull_meV_per_atom": 43, "magnetic_order": "none"}, "notes_on_the_results": {"notes": ["The free electrons' plasma energy is 3.02 eV (3.0 across c and 3.1 along c). The mean ε₁ first rises through zero at 0.60 eV, but with an ε₂ of 21 that is too damped to count as a plasmon. The lowest zero that is sharp, or has little loss, is the plasmon at 21.35 eV.", "Up to 8 eV, the mean ε₂ of the transitions between bands has local peaks of 26 at 1.0 eV and 22 at 2.7 eV. It is already over 1 at 0.3 eV, the lowest energy that is looked at, so no onset is given. A clear window, in which it stays under 1 just above the plasmon, is looked for only where the plasmon lies under 5 eV.", "At 633 nm, depending on the polarisation, it reflects 39% across c and 41% along c, a contrast of 2 points.", "The absorption of a small sphere of it in water has no strong, clear peak between 0.5 and 5 eV, but rises to 32 μm² per μm³ by 5 eV. The sphere's plasmon needs ε₁ near −3.5 and a small ε₂."]}, "run_times": {"this_property": ["r²SCAN single point with independent-particle optics (8 atoms, 648 k-points, 103 bands, k·p interpolation between the k-points): 95 s on 4 vCPUs (AMD EPYC)."]}}